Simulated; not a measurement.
{"formula": "Sc2Rh5Si3", "space_group": "Cmc2_1", "property": "relaxed structure and formation energy", "method": {"name": "r²SCAN", "program": "dft", "known_error": "On alloys and other crystals with few anions or none in our tests, it missed measured formation enthalpies by 0.05 eV per atom and volumes by 1.5% on average. Its competing phases and elements may have used any of our builds. Put on one zero, their energies agreed within 0.13 meV per atom in nine of ten, but about one magnetic run in fifty ended in another state."}, "notes": ["A learned potential took the relaxation's first steps, and DFT finished it. No distortion of lower symmetry was looked for, except any that an order of spins or orbitals brings, so the crystal may be unstable against one.", "The hull is built from a list of measured and predicted phases of these elements, in the same method. Most of those were relaxed by a learned potential and then loosely by DFT, which in a few left the potential's cell as it was.", "In our tests the cohesive energies of 22 transition metals missed by 0.4 eV per atom on average, and a compound carries its elements' errors in proportion.", "The states at the Fermi level are averaged over about 0.1 eV.", "A label such as Sc1 counts that element's sites, in the structure's order.", "The formation energy is relative to hcp Sc (ferromagnetic in r²SCAN, unlike the real metal; the moments lower that metal by about 40 meV per Sc atom), fcc Rh and diamond Si.", "Our list of phases has no other structure of this formula, so none was compared."], "structure": {"cell": {"a": 3.937, "b": 23.482, "c": 6.361}, "sites": [["Sc", "4a", 0, 0.019, 0], ["Sc", "4a", 0, 0.3258, 0.0141], ["Rh", "4a", 0, 0.0979, 0.3574], ["Rh", "4a", 0, 0.2072, 0.8165], ["Rh", "4a", 0, 0.208, 0.2384], ["Rh", "4a", 0, 0.3716, 0.5271], ["Rh", "4a", 0, 0.4449, 0.1594], ["Si", "4a", 0, 0.1097, 0.7493], ["Si", "4a", 0, 0.2708, 0.5267], ["Si", "4a", 0, 0.4545, 0.7864]], "relaxed_in": "r²SCAN", "before_relaxation": {"source": "a calculated one from the Alexandria database", "space_group": "Cmc2_1", "cell": {"a": 3.954, "b": 23.719, "c": 6.394}, "sites": [["Sc", "4a", 0, 0.0191, 0], ["Sc", "4a", 0, 0.3261, 0.0166], ["Rh", "4a", 0, 0.0976, 0.3586], ["Rh", "4a", 0, 0.2071, 0.8163], ["Rh", "4a", 0, 0.2076, 0.24], ["Rh", "4a", 0, 0.372, 0.5271], ["Rh", "4a", 0, 0.4452, 0.1611], ["Si", "4a", 0, 0.1096, 0.7517], ["Si", "4a", 0, 0.2711, 0.5273], ["Si", "4a", 0, 0.455, 0.7864]]}}, "values": {"formation_energy_eV_per_atom": -1.03, "energy_above_hull_meV_per_atom": 42, "cohesive_energy_eV_per_atom": 5.96, "band_gap_eV": 0.0, "states_at_fermi_level_per_eV_per_atom": 0.36, "unenhanced_sommerfeld_coefficient_mJ_per_K2_per_mol_of_atoms": 0.85, "density_g_per_cm3": 7.78, "volume_Å3_per_atom": 14.7, "magnetic_order": "none", "dimensions_of_bonding": 3, "is_polar": true, "nearest_neighbours_Å": {"Rh–Si": 2.33, "Sc–Si": 2.66, "Sc–Rh": 2.75}, "neighbours": {"Sc1": "5 Si (1 at 2.66, 2 at 2.75 and 2 at 2.83 Å), 8 Rh at 2.82 to 3.24 Å and 2 Sc at 3.30 Å", "Sc2": "10 Rh at 2.75 to 3.28 Å and 4 Si (2 at 2.90 and 2 at 3.01 Å)", "Rh1": "3 Si (2 at 2.36 and 1 at 2.51 Å), 5 Rh (1 at 2.69, 2 at 2.93 and 2 at 2.97 Å) and 4 Sc (2 at 2.84, 1 at 2.89 and 1 at 2.93 Å)", "Rh2": "4 Si (1 at 2.33, 1 at 2.37 and 2 at 2.44 Å), 5 Rh (1 at 2.68, 2 at 2.84 and 2 at 3.01 Å) and 3 Sc (2 at 2.86 and 1 at 3.06 Å)", "Rh3": "3 Si (1 at 2.35 and 2 at 2.44 Å), 6 Rh at 2.68 to 3.03 Å and 3 Sc (2 at 2.75 and 1 at 3.11 Å)", "Rh4": "4 Si (1 at 2.37, 1 at 2.55 and 2 at 2.68 Å), 7 Rh at 2.90 to 3.03 Å and 3 Sc (2 at 3.24 and 1 at 3.28 Å)", "Rh5": "4 Si (1 at 2.38, 2 at 2.42 and 1 at 2.50 Å), 5 Sc (2 at 2.82, 1 at 2.95 and 2 at 3.05 Å) and 3 Rh (1 at 2.90 and 2 at 2.93 Å) [distorted cuboctahedron]", "Si1": "6 Rh at 2.33 to 2.68 Å and 3 Sc (1 at 2.66 and 2 at 2.90 Å)", "Si2": "7 Rh (1 at 2.35, 2 at 2.37 and 4 at 2.44 Å) and 2 Sc at 3.01 Å", "Si3": "5 Rh at 2.36 to 2.55 Å and 4 Sc (2 at 2.75 and 2 at 2.83 Å)"}, "shortest_distances_of_other_pairs_Å": {"Si–Si": 3.83}, "lowest_mixture_of_other_formulas": [{"formula": "ScRh4Si2", "space_group": "Pnma", "share_of_atoms": 0.7, "formation_energy_eV_per_atom": -1.029, "structure_is_from": "OQMD"}, {"formula": "ScRhSi", "space_group": "Pnma", "share_of_atoms": 0.3, "formation_energy_eV_per_atom": -1.174, "structure_is_from": "the Materials Project"}], "energy_above_that_mixture_meV_per_atom": 42}, "notes_on_the_results": {"notes": ["The relaxed crystal is itself among the listed phases, one from Alexandria.", "No lower state came from starting with parallel or opposed spins."]}, "run_times": {"relaxation_and_ground_state": ["The learned potential PET-MAD, first guess at the structure, which DFT may not use (20 atoms): 19 s on 4 vCPUs (AMD EPYC).", "r²SCAN single point, 2 runs (20 atoms): 22 s (120 k-points, light settings) and 24 s (36 k-points, spin-polarised) on 4 vCPUs (AMD EPYC).", "r²SCAN single point, 11 runs (20 atoms): from 14 s to 33 s (both of those: 120 k-points, spin-polarised, light settings) on 16 vCPUs, summing to 3.7 min.", "r²SCAN relaxation (20 atoms, 120 k-points, 7 steps): 27 s on 16 vCPUs (AMD EPYC).", "r²SCAN single point with band energies (20 atoms, 144 k-points, bands at 186 k-points): 36 s on 16 vCPUs (AMD EPYC).", "Together these used 81 vCPU-minutes."]}}